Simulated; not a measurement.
{"material": "amorphous SiO₂/largely crystalline HfO₂ with an oxide layer of 75% Tm and 25% Po", "family": "dipole layers between amorphous silica and largely crystalline hafnia", "design": {"dopant": "Po", "codopant": "Tm", "share": 75}, "added_cations_1e14_per_cm2": {"Po": 1.81, "Tm": 5.44}, "method": "Learned potentials made this structure. NEP89 quenched the two films, and PET-MAD relaxed them, and then, with every mass set to 25 u, melted the middle of the stack at 5000 K, held it at 3200 K for 4.5 ps, cooled it to 1400 K in 9 ps and then to 100 K, and relaxed it. r²SCAN in our DFT code at 500 eV (PAW, Γ point, dipole correction) then relaxed it for up to 12 steps, towards 0.12 eV/Å. Atoms tagged 0 stayed where the potentials put them, and those tagged 2 moved as one body. The undoped stacks' and crystalline oxides' values were calculated beforehand in our DFT code, with the same PAW files. A threshold shift is the vacuum step of a blank, which is the same stack with a layer of HfO₂, less this stack's. The learned potential is poor for open 4f shells, so it melted Lu in place of Tm, and only the DFT relaxation tells the two apart. There Tm is trivalent, with its 4f electrons held in the core, so their levels are left out of the gap.", "check_against_measurements": "This method missed its check: for six elements, differences between mean shifts were 0.32 V off, where 0.25 was allowed and predicting no change gives 0.44. That supports a large change's direction, and not its size. The other quantities are unchecked. No measured shift was compared for Po. No measured shift was compared for Tm.", "limits": "There is no silicon channel, gate metal or fixed charge, and the layer was put at the interface by hand. The potentials have no explicit long-range electrostatics. PET-MAD's energies favour large dipoles more than r²SCAN's do, so it probably exaggerates differences between layers. The slab's free faces can set its gap. The melt's height is fixed by an assumed volume for each oxide, which the added thickness mostly repeats.", "note": "This is one small glass. Its step scatters from glass to glass by 0.6 to 1.2 V, depending on the layer, so only the mean of many is a prediction. A state's shares are as our DFT code divides it among the atoms, and another division would give other shares.", "caution": "Some of these results are doubtful; see the notes after them.", "zero_of_the_shifts": "The blank only adds HfO₂ to HfO₂, which should shift nothing, yet its vacuum step lies 0.26 ± 0.05 V from that of the stack with no layer, for an unknown cause. So the zero of these shifts is unsure by about that much, and those from the blank were mostly more negative than the measured ones.", "threshold_shift_of_all_cells_V": {"mean": -0.529, "standard_error": 0.073, "cells": 125, "mean_from_the_stack_with_no_layer": -0.262}, "r2SCAN": {"vacuum_step_hafnia_less_silica_eV": -0.535, "slab_gap_eV": 3.064, "highest_filled_state_shares": {"Si": 0.0, "O": 0.95, "Hf": 0.04, "Tm": 0.0, "Po": 0.0}, "lowest_empty_state_shares": {"Si": 0.02, "O": 0.46, "Hf": 0.04, "Tm": 0.01, "Po": 0.47}, "threshold_shift_V": -0.426, "largest_force_left_eV_per_angstrom": 0.093, "dopants": {"Po": {"effective_coordination_number": 3.82, "oxygen_bond_angstrom": 2.09, "share_of_its_oxygens_on_Si": 0.5, "share_of_its_oxygens_on_Hf": 0.38}, "Tm": {"effective_coordination_number": 5.45, "oxygen_bond_angstrom": 2.213, "share_of_its_oxygens_on_Si": 0.34, "share_of_its_oxygens_on_Hf": 0.86}}, "Si_O_Si_bridges": 39, "oxygens_on_one_Si": 18, "O_O_bonds": 0}, "structure_from_the_learned_potentials": {"cell_angstrom": [10.5, 10.5, 29.0], "elements": "Si O Si O O Si Si O Si O O O O Si O Si O O O O Si O Si O O Si Si Si O O O O Si O O Si O O O Si O O O Si O Si O O O O O O O Si Si O O O O O O O Si Si Si O Si O O Si O O Hf Hf Hf Hf Hf O O O Hf Hf O Hf Hf O O O O O O Hf O O O O O O Hf Hf O Hf O O O O O O Hf O O O Hf O Hf O Hf Hf O O O O O Hf O Hf O O O O O Hf Hf O Hf Hf O O O O O O O O O O O Tm Tm Po O O O O O O O O Tm Tm Po Tm Tm O O", "tags": "111100101001000000000101111000010101001010100010101100110001111111110011222122222111221121121212111112121112121222121121221212121221122121112122111111111111111111111", "positions_angstrom": [[6.765, 4.745, 8.976], [2.206, 3.128, 11.479], [9.111, 0.661, 11.286], [1.637, 3.2, 18.016], [0.617, 8.298, 5.679], [5.634, 7.336, 8.359], [4.286, 5.917, 10.214], [6.863, 6.361, 8.809], [3.698, 8.684, 15.418], [8.092, 10.269, 7.755], [0.619, 5.64, 5.814], [4.741, 7.445, 9.694], [3.835, 1.949, 5.188], [0.667, 4.243, 6.644], [4.625, 6.351, 7.533], [8.202, 0.136, 6.16], [4.425, 3.103, 7.43], [7.179, 9.641, 5.349], [0.771, 4.534, 8.243], [8.822, 2.155, 8.389], [4.677, 1.736, 8.268], [5.214, 4.698, 9.554], [8.435, 2.931, 7.022], [2.122, 9.321, 10.006], [7.091, 3.564, 12.781], [10.302, 6.061, 11.628], [2.653, 1.878, 10.612], [1.352, 7.004, 6.275], [7.817, 1.752, 6.038], [5.42, 7.312, 5.187], [9.778, 3.491, 6.322], [1.863, 8.736, 12.561], [3.579, 0.453, 5.831], [9.149, 2.279, 11.558], [2.006, 3.444, 6.212], [2.767, 9.528, 11.512], [9.753, 10.49, 5.68], [1.272, 7.04, 7.908], [4.613, 5.974, 11.796], [5.799, 8.831, 5.753], [4.287, 8.984, 11.838], [2.869, 7.014, 5.726], [6.392, 9.003, 13.939], [7.788, 0.97, 8.803], [6.238, 1.427, 8.592], [0.658, 9.84, 6.176], [7.632, 4.052, 10.174], [2.009, 0.063, 5.622], [0.07, 6.218, 10.059], [0.725, 9.852, 7.785], [10.265, 10.474, 10.374], [5.344, 2.309, 14.467], [3.978, 0.544, 7.409], [3.627, 3.347, 6.034], [3.067, 4.006, 18.308], [1.63, 1.366, 9.41], [5.976, 8.555, 7.346], [4.214, 4.76, 5.435], [7.401, 4.099, 7.545], [3.566, 5.633, 18.49], [4.546, 0.64, 18.956], [4.06, 1.926, 9.763], [8.244, 3.651, 11.62], [1.283, 5.871, 9.034], [6.234, 3.617, 14.221], [1.214, 5.816, 12.373], [1.041, 10.356, 9.321], [9.272, 4.854, 12.014], [4.566, 9.791, 5.27], [4.319, 6.324, 5.931], [8.677, 10.358, 12.598], [2.718, 5.712, 9.781], [6.955, 4.278, 22.281], [9.542, 2.525, 23.38], [4.292, 9.527, 23.372], [0.168, 6.009, 19.718], [9.544, 9.525, 23.377], [8.395, 0.778, 23.805], [5.546, 6.026, 21.797], [2.824, 6.027, 21.992], [1.708, 4.278, 22.284], [5.401, 6.12, 19.669], [3.806, 3.826, 16.833], [0.32, 2.548, 19.614], [9.541, 6.024, 23.379], [5.586, 4.281, 23.756], [8.832, 5.694, 17.008], [9.49, 2.794, 17.792], [0.335, 7.78, 23.746], [6.747, 7.668, 20.096], [6.85, 9.512, 18.032], [1.708, 7.778, 22.276], [9.696, 0.734, 15.98], [8.394, 4.278, 23.808], [7.78, 0.482, 10.328], [0.335, 4.273, 23.753], [1.126, 6.33, 18.017], [1.507, 9.275, 18.073], [0.464, 9.685, 16.314], [1.218, 7.395, 13.825], [4.303, 7.92, 19.546], [6.957, 7.773, 22.277], [3.903, 7.823, 16.798], [2.821, 2.53, 21.996], [6.779, 0.702, 20.236], [4.288, 7.532, 14.393], [1.542, 7.762, 20.21], [0.297, 2.52, 21.798], [5.549, 2.261, 19.645], [8.076, 6.024, 21.986], [7.618, 6.517, 14.087], [5.542, 2.536, 21.796], [6.958, 0.778, 22.278], [2.821, 9.529, 21.984], [0.152, 9.587, 19.62], [5.584, 0.779, 23.745], [5.736, 6.891, 13.178], [2.587, 7.602, 18.463], [8.395, 7.771, 23.805], [9.518, 7.716, 19.716], [8.071, 2.53, 21.991], [3.145, 7.782, 23.803], [1.396, 0.854, 20.14], [4.292, 2.529, 23.382], [10.364, 4.064, 14.67], [1.706, 0.778, 22.278], [2.202, 5.8, 14.713], [3.145, 0.776, 23.803], [9.307, 4.498, 19.659], [0.294, 9.529, 21.792], [5.586, 7.778, 23.749], [8.768, 5.195, 15.134], [5.594, 9.598, 19.582], [3.144, 4.281, 23.813], [4.293, 6.028, 23.382], [7.891, 4.228, 18.301], [5.544, 9.524, 21.789], [10.156, 8.156, 14.988], [9.525, 0.795, 19.474], [6.569, 4.284, 20.058], [0.301, 6.023, 21.799], [6.822, 2.496, 18.082], [0.335, 0.773, 23.752], [8.068, 9.525, 21.995], [2.071, 8.676, 15.263], [1.777, 0.773, 16.331], [3.909, 3.367, 19.501], [8.54, 8.48, 13.618], [8.302, 0.775, 17.762], [3.751, 1.597, 15.921], [2.83, 0.638, 11.698], [6.869, 8.073, 11.733], [1.373, 4.312, 20.22], [6.559, 5.928, 18.068], [7.407, 3.82, 15.374], [9.89, 7.381, 12.457], [2.435, 2.631, 14.763], [9.517, 9.316, 17.723], [3.944, 5.725, 15.853], [0.45, 2.513, 16.177], [6.105, 9.919, 12.153], [8.014, 7.718, 18.234], [1.722, 4.012, 13.364], [4.261, 10.155, 15.17], [5.355, 5.029, 14.288]]}, "structure_after_r2SCAN": {"cell_angstrom": [10.5, 10.5, 29.0], "elements": "Si O Si O O Si Si O Si O O O O Si O Si O O O O Si O Si O O Si Si Si O O O O Si O O Si O O O Si O O O Si O Si O O O O O O O Si Si O O O O O O O Si Si Si O Si O O Si O O Hf Hf Hf Hf Hf O O O Hf Hf O Hf Hf O O O O O O Hf O O O O O O Hf Hf O Hf O O O O O O Hf O O O Hf O Hf O Hf Hf O O O O O Hf O Hf O O O O O Hf Hf O Hf Hf O O O O O O O O O O O Tm Tm Po O O O O O O O O Tm Tm Po Tm Tm O O", "tags": "111100101001000000000101111000010101001010100010101100110001111111110011222122222111221121121212111112121112121222121121221212121221122121112122111111111111111111111", "positions_angstrom": [[6.778, 4.746, 8.964], [2.229, 3.164, 11.366], [9.152, 0.626, 11.256], [1.861, 2.932, 17.833], [0.617, 8.298, 5.679], [5.634, 7.336, 8.359], [4.307, 5.89, 10.196], [6.863, 6.361, 8.809], [3.864, 8.59, 15.278], [8.092, 10.269, 7.755], [0.619, 5.64, 5.814], [4.748, 7.429, 9.696], [3.835, 1.949, 5.188], [0.667, 4.243, 6.644], [4.625, 6.351, 7.533], [8.202, 0.136, 6.16], [4.425, 3.103, 7.43], [7.179, 9.641, 5.349], [0.771, 4.534, 8.243], [8.822, 2.155, 8.389], [4.677, 1.736, 8.268], [5.23, 4.671, 9.527], [8.435, 2.931, 7.022], [2.184, 9.337, 9.959], [7.145, 3.47, 12.67], [10.346, 6.023, 11.594], [2.647, 1.869, 10.565], [1.352, 7.004, 6.275], [7.817, 1.752, 6.038], [5.42, 7.312, 5.187], [9.778, 3.491, 6.322], [1.959, 8.674, 12.493], [3.579, 0.453, 5.831], [9.23, 2.254, 11.479], [2.006, 3.444, 6.212], [2.813, 9.552, 11.47], [9.753, 10.49, 5.68], [1.272, 7.04, 7.908], [4.686, 5.922, 11.766], [5.799, 8.831, 5.753], [4.367, 9.113, 11.752], [2.869, 7.014, 5.726], [6.551, 8.907, 14.026], [7.788, 0.97, 8.803], [6.238, 1.427, 8.592], [0.658, 9.84, 6.176], [7.685, 4.067, 10.137], [2.009, 0.063, 5.622], [0.075, 6.203, 10.03], [0.725, 9.852, 7.785], [10.296, 10.43, 10.347], [5.44, 2.197, 14.346], [3.978, 0.544, 7.409], [3.627, 3.347, 6.034], [3.236, 3.825, 18.159], [1.628, 1.37, 9.36], [5.976, 8.555, 7.346], [4.214, 4.76, 5.435], [7.401, 4.099, 7.545], [3.797, 5.45, 18.282], [4.767, 0.398, 18.826], [4.072, 1.883, 9.764], [8.317, 3.611, 11.55], [1.3, 5.865, 9.023], [6.347, 3.497, 14.131], [1.262, 5.738, 12.31], [1.071, 10.347, 9.303], [9.31, 4.825, 12.002], [4.566, 9.791, 5.27], [4.319, 6.324, 5.931], [8.755, 10.344, 12.591], [2.736, 5.705, 9.765], [7.235, 4.02, 22.105], [9.822, 2.267, 23.203], [4.572, 9.269, 23.196], [0.437, 5.759, 19.548], [9.825, 9.266, 23.201], [8.676, 0.52, 23.629], [5.826, 5.768, 21.62], [3.104, 5.769, 21.816], [1.988, 4.02, 22.107], [5.628, 5.866, 19.509], [3.94, 3.652, 16.643], [0.602, 2.245, 19.461], [9.822, 5.766, 23.203], [5.866, 4.022, 23.58], [9.037, 5.498, 16.853], [9.681, 2.536, 17.692], [0.616, 7.522, 23.569], [6.996, 7.402, 19.921], [7.054, 9.229, 17.863], [1.989, 7.52, 22.1], [9.818, 0.491, 15.849], [8.674, 4.02, 23.631], [7.802, 0.47, 10.325], [0.615, 4.015, 23.577], [1.391, 6.117, 17.834], [1.718, 9.062, 17.94], [0.635, 9.498, 16.225], [1.36, 7.294, 13.74], [4.546, 7.67, 19.404], [7.238, 7.515, 22.101], [4.124, 7.756, 16.664], [3.102, 2.272, 21.82], [7.054, 0.453, 20.023], [4.424, 7.424, 14.257], [1.802, 7.517, 20.045], [0.577, 2.262, 21.621], [5.775, 2.017, 19.486], [8.356, 5.766, 21.809], [7.775, 6.427, 13.996], [5.823, 2.278, 21.62], [7.239, 0.52, 22.102], [3.101, 9.27, 21.808], [0.379, 9.32, 19.486], [5.865, 0.521, 23.568], [5.898, 6.78, 13.113], [2.824, 7.418, 18.321], [8.676, 7.512, 23.629], [9.78, 7.456, 19.571], [8.351, 2.271, 21.815], [3.425, 7.523, 23.626], [1.684, 0.604, 19.958], [4.572, 2.271, 23.206], [10.496, 3.889, 14.552], [1.986, 0.519, 22.102], [2.369, 5.696, 14.606], [3.425, 0.518, 23.627], [9.536, 4.331, 19.482], [0.574, 9.271, 21.616], [5.866, 7.52, 23.572], [8.923, 5.055, 14.984], [5.822, 9.346, 19.422], [3.425, 4.023, 23.637], [4.574, 5.77, 23.205], [8.108, 3.99, 18.159], [5.824, 9.265, 21.613], [10.31, 7.988, 14.933], [9.791, 0.551, 19.377], [6.841, 4.03, 19.891], [0.581, 5.765, 21.622], [7.013, 2.267, 17.907], [0.616, 0.515, 23.575], [8.348, 9.267, 21.819], [2.237, 8.532, 15.163], [1.916, 0.599, 16.235], [4.196, 3.2, 19.274], [8.674, 8.45, 13.613], [8.476, 0.523, 17.716], [3.846, 1.49, 15.792], [2.732, 0.66, 11.69], [6.914, 8.101, 11.744], [1.686, 4.069, 20.005], [6.746, 5.672, 17.894], [7.565, 3.676, 15.234], [9.976, 7.358, 12.398], [2.528, 2.439, 14.615], [9.712, 9.101, 17.639], [4.105, 5.614, 15.789], [0.549, 2.288, 16.025], [6.163, 9.894, 12.312], [8.253, 7.454, 18.096], [1.855, 3.946, 13.31], [4.352, 10.072, 14.942], [5.497, 4.918, 14.22]]}, "notes_on_the_results": {"known_limit": "Where our DFT code holds a lanthanide's 4f shell in the core, it uses pslibrary's PAW files with an added f projector. That projector was set by agreement with VASP, so a repeat in VASP isn't wholly independent. "}, "run_times": ["melt and quench of 2 cells with the learned potential PET-MAD, 64 runs (165 atoms): 2,279 to 7,648 s each on 4 vCPUs (AMD EPYC, Intel Xeon).", "r²SCAN relaxation in our DFT code, 127 runs (165 atoms): 363 to 1,879 s each on 16 vCPUs (AMD EPYC, Intel Xeon).", "HSE06 single point in our DFT code, 4 runs (165 atoms): 775 to 1,304 s each on 16 vCPUs (AMD EPYC, Intel Xeon)."]}